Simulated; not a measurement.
{"formula": "TlAc(BO3)2", "space_group": "C2/c", "property": "band gap", "method": {"name": "HSE06, without phonons or spin–orbit coupling, but for the values that name the coupling", "program": "dft", "known_error": "In our tests on 150 semiconductors to which it gave 1 to 4 eV, HSE06 missed the measured gap by 0.3 eV on average, and was up to about 1 eV too narrow in ionic ones."}, "notes": ["HSE06's band edges were sought on its k-mesh, at points where the ground state's bands lie at or near their edges, and where its own levels pointed to a narrower gap. So a place that symmetry doesn't fix is usually taken from those bands, and is only rough.", "The change that spin–orbit coupling makes to the gap is from HSE06 made self-consistent with it.", "Coordinates of k are in the reciprocal axes of the conventional cell."], "structure": {"cell": {"a": 8.795, "b": 9.759, "c": 6.385, "beta": 107.36}, "sites": [["Tl", "4e", 0, 0.0858, 0.25], ["Ac", "4e", 0, 0.6406, 0.25], ["B", "8f", 0.2377, 0.3521, 0.2555], ["O", "8f", 0.1065, 0.1056, 0.627], ["O", "8f", 0.1311, 0.441, 0.1354], ["O", "8f", 0.2121, 0.2121, 0.244]], "relaxed_in": "r²SCAN", "starting_structure": "a calculated one from the Alexandria database"}, "values": {"band_gap_eV": 2.64, "gap_type": "indirect", "valence_top_at": "zone-boundary point k = (0, 1, 0)", "conduction_bottom_at": "Γ", "least_direct_gap_eV": 2.98, "least_direct_gap_at": "near k = (0.03, 0, −0.09)", "band_gap_with_spin_orbit_eV": 2.65, "least_direct_gap_with_spin_orbit_eV": 2.97}, "ground_state": {"method": "r²SCAN", "program": "dft", "energy_above_hull_meV_per_atom": 58, "band_gap_eV": 1.58, "band_gap_with_spin_orbit_eV": 1.58, "magnetic_order": "none"}, "run_times": {"this_property": ["HSE06 single point with band energies (20 atoms, 48 k-points, bands at 4 k-points): 39 s on 32 vCPUs (Intel Xeon).", "HSE06 single point with band energies (20 atoms, 18 k-points, bands at 2 k-points): 25 s on 16 vCPUs (Intel Xeon).", "HSE06+SOC single point with band energies (20 atoms, 18 k-points, bands at 2 k-points): 9.4 min on 32 vCPUs (Intel Xeon).", "Together these used 5.5 vCPU-hours."]}}